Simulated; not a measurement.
{"material": "amorphous SiO₂/largely crystalline HfO₂ with an oxide layer of 50% V and 50% Y, at 3.6×10¹⁴ cations/cm²", "family": "thinner and thicker dipole layers between amorphous silica and largely crystalline hafnia", "design": {"dopant": "V", "codopant": "Y", "share": 50, "cations": 4}, "added_cations_1e14_per_cm2": {"V": 1.81, "Y": 1.81}, "method": "Learned potentials made this structure. NEP89 quenched the two films, and PET-MAD relaxed them, and then, with every mass set to 25 u, melted the middle of the stack at 5000 K, held it at 3200 K for 4.5 ps, cooled it to 1400 K in 9 ps and then to 100 K, and relaxed it. r²SCAN at 500 eV (PAW, Γ point, dipole correction) then relaxed it for up to 12 steps, towards 0.12 eV/Å. Atoms tagged 0 stayed where the potentials put them, and those tagged 2 moved as one body. The undoped stacks' and crystalline oxides' values were calculated beforehand in the DFT code, with the same PAW files. A threshold shift is the vacuum step of a blank, which is the same stack with a layer of HfO₂, less this stack's. The blank's layer has as many cations as this one. What HSE06 adds to the blank is taken from a blank with eight. No cell was tested for whether bonds still join the silica to the hafnia.", "check_against_measurements": "At this dose the method failed its check. With La, Al and Y, mean shifts from the blank were 0.165 V off, where predicting no shift gives 0.166, though the three came out in the measured order. From the stack with no layer, which wasn't the check's zero, they were 0.05 V off. The measured values were interpolated or scaled from other doses, and the other elements and quantities are unchecked at this one. No measured shift was compared for V. Measured with Y alone, in other stacks: −0.14 V for 0.1 nm of its oxide, and −0.22 V for 0.7 nm (Zheng et al., IEEE Transactions on Electron Devices, 2022).", "limits": "There is no silicon channel, gate metal or fixed charge, and the layer was put at the interface by hand. The potentials have no explicit long-range electrostatics. PET-MAD's energies favour large dipoles more than r²SCAN's do, so it probably exaggerates differences between layers. The slab's free faces can set its gap. The melt's height is fixed by an assumed volume for each oxide, which the added thickness mostly repeats.", "note": "This is one small glass. Its step scatters from glass to glass by 0.6 to 1.2 V, depending on the layer, so only the mean of many is a prediction. A state's shares are as the DFT code divides it among the atoms, and another division would give other shares.", "zero_of_the_shifts": "The blank only adds HfO₂ to HfO₂, which should shift nothing, yet its vacuum step lies 0.21 ± 0.05 V from that of the stack with no layer, for an unknown cause. So the zero of these shifts is unsure by about that much, and those from the blank were mostly more negative than the measured ones. This layer's mean shift is negative from the blank and positive from the stack with no layer, so the calculation doesn't show which way it moves a threshold.", "threshold_shift_of_all_cells_V": {"mean": -0.202, "standard_error": 0.075, "cells": 128, "mean_from_the_stack_with_no_layer": 0.011}, "r2SCAN": {"vacuum_step_hafnia_less_silica_eV": -2.177, "slab_gap_eV": 2.198, "highest_filled_state_shares": {"Si": 0.03, "O": 0.96, "Hf": 0.0, "V": 0.0, "Y": 0.01}, "lowest_empty_state_shares": {"Si": 0.0, "O": 0.27, "Hf": 0.04, "V": 0.69, "Y": 0.0}, "threshold_shift_V": 0.839, "largest_force_left_eV_per_angstrom": 0.088, "dopants": {"V": {"effective_coordination_number": 3.79, "oxygen_bond_angstrom": 1.699, "share_of_its_oxygens_on_Si": 0.12, "share_of_its_oxygens_on_Hf": 0.62}, "Y": {"effective_coordination_number": 4.92, "oxygen_bond_angstrom": 2.241, "share_of_its_oxygens_on_Si": 0.58, "share_of_its_oxygens_on_Hf": 0.33}}, "Si_O_Si_bridges": 43, "oxygens_on_one_Si": 10, "O_O_bonds": 0}, "structure_from_the_learned_potentials": {"cell_angstrom": [10.5, 10.5, 28.0], "elements": "Si O O O O Si Si O O O Si O Si O O Si Si O Si Si O O O O O O O Si O O Si O O O O O O O Si O Si Si O O Si O Si O O O O Si O O O O Si O O O Si O O Si O O Si O O Si Si Si O O O O Hf O O Hf Hf O O O O O Hf O O O O O Hf O O O Hf O O O O O O Hf O O Hf Hf Hf O O O O O Hf O O Hf Hf Hf O O Hf O O Hf O O O O Hf Hf O O Hf O Hf O Hf Hf O Hf Hf O O O V V O O Y O Y O O O", "tags": "111110100100100011010101010011010011110010011010100100100001111001011011112111211211121112121122212211112122121221111112222221212122112222122222111111111111", "positions_angstrom": [[7.599, 2.57, 15.082], [7.099, 8.455, 12.205], [2.293, 8.376, 11.127], [0.13, 7.924, 18.802], [8.338, 3.686, 10.942], [1.683, 9.349, 5.885], [9.622, 5.966, 9.343], [3.358, 4.165, 8.481], [4.925, 0.256, 5.643], [1.286, 7.684, 13.846], [9.61, 0.079, 6.07], [5.833, 0.377, 8.11], [3.345, 1.994, 11.4], [0.012, 7.313, 8.762], [5.95, 8.423, 5.314], [5.747, 9.278, 8.38], [9.134, 2.949, 9.635], [2.365, 3.23, 11.787], [7.364, 8.308, 6.158], [5.177, 1.107, 13.454], [2.105, 6.207, 7.729], [0.137, 4.369, 12.25], [8.967, 1.576, 5.892], [8.525, 0.091, 12.929], [4.511, 8.769, 7.434], [5.605, 9.079, 10.01], [7.072, 8.589, 7.741], [4.584, 9.181, 5.84], [0.354, 5.225, 15.53], [2.663, 0.552, 11.72], [1.116, 0.447, 8.19], [4.648, 2.179, 12.338], [8.209, 4.13, 6.582], [3.106, 8.949, 5.162], [8.276, 5.268, 13.092], [2.541, 5.889, 12.246], [9.392, 6.192, 10.904], [5.367, 10.253, 12.558], [8.014, 2.541, 6.814], [8.266, 6.064, 8.482], [7.966, 9.178, 13.389], [0.682, 6.831, 7.357], [0.907, 7.991, 6.279], [0.556, 9.83, 12.375], [5.662, 8.914, 11.653], [1.533, 2.036, 8.175], [0.208, 8.871, 13.704], [8.243, 2.182, 8.386], [1.502, 5.09, 10.088], [2.145, 10.183, 7.197], [6.48, 2.259, 6.406], [1.697, 9.868, 11.166], [10.131, 0.107, 7.627], [10.202, 5.732, 6.701], [8.942, 2.666, 14.245], [7.892, 6.78, 5.988], [8.597, 5.654, 6.932], [3.987, 2.076, 7.215], [8.492, 9.428, 5.75], [9.894, 4.317, 9.057], [1.624, 4.652, 11.644], [3.655, 6.45, 9.923], [10.023, 1.89, 10.436], [5.31, 1.259, 6.847], [0.48, 10.253, 5.191], [3.634, 1.994, 9.819], [3.064, 2.584, 8.414], [1.251, 10.275, 9.675], [4.601, 7.723, 12.044], [2.675, 5.5, 9.048], [3.269, 7.109, 11.374], [9.072, 4.872, 11.816], [7.333, 2.573, 19.065], [2.916, 3.22, 15.792], [1.968, 9.278, 21.024], [5.443, 5.454, 17.14], [7.07, 9.276, 16.802], [5.263, 7.952, 16.687], [8.966, 9.278, 21.022], [1.851, 6.562, 15.34], [1.972, 7.009, 18.741], [3.718, 8.952, 22.837], [3.696, 7.936, 18.937], [9.168, 7.631, 16.696], [0.226, 0.096, 19.043], [1.964, 1.305, 20.822], [0.41, 4.286, 17.446], [0.26, 5.393, 19.104], [3.85, 5.343, 19.186], [5.467, 4.026, 21.023], [7.208, 0.017, 19.228], [8.968, 4.03, 21.026], [5.364, 6.888, 18.79], [5.717, 0.104, 17.062], [3.717, 1.259, 22.777], [0.216, 6.511, 22.787], [3.719, 10.391, 21.306], [7.086, 4.097, 15.502], [7.218, 6.51, 22.782], [1.968, 4.03, 21.021], [1.723, 7.964, 16.757], [10.352, 2.477, 18.025], [3.672, 0.518, 19.13], [5.587, 1.163, 18.698], [0.22, 3.7, 22.836], [8.826, 10.256, 17.203], [5.467, 7.806, 22.413], [0.216, 10.393, 21.307], [7.074, 3.923, 17.612], [7.216, 3.7, 22.838], [5.193, 2.911, 17.728], [0.216, 8.954, 22.836], [8.965, 1.306, 20.826], [3.79, 6.173, 14.958], [3.676, 4.15, 17.489], [8.908, 4.998, 17.336], [7.85, 2.142, 16.684], [8.822, 1.26, 18.581], [8.901, 6.702, 18.614], [8.966, 7.806, 22.413], [8.968, 6.557, 20.828], [3.719, 6.51, 22.785], [5.467, 2.554, 22.412], [5.465, 1.305, 20.826], [0.217, 1.26, 22.779], [1.839, 1.281, 18.67], [7.215, 8.951, 22.837], [1.325, 1.735, 14.169], [5.465, 6.553, 20.829], [0.188, 9.688, 15.091], [8.967, 2.555, 22.412], [1.966, 7.807, 22.416], [6.41, 1.723, 14.306], [7.173, 7.855, 18.431], [0.218, 5.145, 21.313], [5.468, 9.276, 21.02], [3.718, 5.144, 21.311], [7.218, 1.259, 22.783], [0.005, 9.143, 17.022], [7.218, 5.142, 21.311], [1.966, 6.557, 20.832], [1.967, 2.555, 22.408], [7.218, 10.393, 21.309], [3.717, 3.701, 22.836], [3.943, 0.878, 14.529], [6.609, 6.684, 14.783], [5.287, 6.574, 15.707], [2.521, 1.611, 15.266], [2.193, 3.22, 18.384], [7.242, 9.261, 14.849], [8.696, 5.801, 15.02], [1.949, 0.746, 16.711], [9.946, 1.617, 12.644], [2.166, 5.564, 17.247], [7.147, 5.406, 19.166], [9.254, 8.122, 13.571]]}, "structure_after_r2SCAN": {"cell_angstrom": [10.5, 10.5, 28.0], "elements": "Si O O O O Si Si O O O Si O Si O O Si Si O Si Si O O O O O O O Si O O Si O O O O O O O Si O Si Si O O Si O Si O O O O Si O O O O Si O O O Si O O Si O O Si O O Si Si Si O O O O Hf O O Hf Hf O O O O O Hf O O O O O Hf O O O Hf O O O O O O Hf O O Hf Hf Hf O O O O O Hf O O Hf Hf Hf O O Hf O O Hf O O O O Hf Hf O O Hf O Hf O Hf Hf O Hf Hf O O O V V O O Y O Y O O O", "tags": "111110100100100011010101010011010011110010011010100100100001111001011011112111211211121112121122212211112122121221111112222221212122112222122222111111111111", "positions_angstrom": [[7.528, 2.549, 14.92], [7.026, 8.353, 12.087], [2.224, 8.321, 11.101], [-0.014, 7.9, 18.616], [8.362, 3.601, 10.907], [1.683, 9.349, 5.885], [9.628, 5.96, 9.328], [3.358, 4.165, 8.481], [4.925, 0.256, 5.643], [1.196, 7.705, 13.674], [9.61, 0.079, 6.07], [5.833, 0.377, 8.11], [3.294, 1.942, 11.36], [0.012, 7.313, 8.762], [5.95, 8.423, 5.314], [5.747, 9.278, 8.38], [9.164, 2.93, 9.582], [2.327, 3.186, 11.738], [7.364, 8.308, 6.158], [5.115, 1.047, 13.373], [2.105, 6.207, 7.729], [0.11, 4.339, 12.221], [8.967, 1.576, 5.892], [8.42, 0.016, 12.786], [4.511, 8.769, 7.434], [5.519, 9.042, 9.983], [7.072, 8.589, 7.741], [4.584, 9.181, 5.84], [0.189, 5.216, 15.309], [2.627, 0.494, 11.688], [1.116, 0.447, 8.19], [4.608, 2.133, 12.276], [8.209, 4.13, 6.582], [3.106, 8.949, 5.162], [8.184, 5.193, 12.992], [2.482, 5.842, 12.249], [9.38, 6.154, 10.889], [5.325, 10.191, 12.507], [8.014, 2.541, 6.814], [8.266, 6.064, 8.482], [7.867, 9.108, 13.258], [0.682, 6.831, 7.357], [0.907, 7.991, 6.279], [0.44, 9.81, 12.241], [5.582, 8.85, 11.607], [1.533, 2.036, 8.175], [0.089, 8.859, 13.561], [8.243, 2.182, 8.386], [1.481, 5.09, 10.067], [2.145, 10.183, 7.197], [6.48, 2.259, 6.406], [1.656, 9.822, 11.117], [10.131, 0.107, 7.627], [10.202, 5.732, 6.701], [8.88, 2.609, 14.108], [7.892, 6.78, 5.988], [8.597, 5.654, 6.932], [3.987, 2.076, 7.215], [8.492, 9.428, 5.75], [9.898, 4.313, 9.03], [1.588, 4.605, 11.607], [3.649, 6.427, 9.944], [10.085, 1.866, 10.335], [5.31, 1.259, 6.847], [0.48, 10.253, 5.191], [3.625, 1.954, 9.797], [3.064, 2.584, 8.414], [1.246, 10.232, 9.636], [4.51, 7.703, 12.075], [2.675, 5.5, 9.048], [3.205, 7.07, 11.377], [9.054, 4.818, 11.765], [7.158, 2.558, 18.86], [2.715, 3.16, 15.564], [1.802, 9.257, 20.771], [5.323, 5.438, 16.902], [6.934, 9.268, 16.651], [5.144, 7.929, 16.455], [8.8, 9.257, 20.769], [1.704, 6.517, 15.117], [1.824, 6.968, 18.498], [3.552, 8.93, 22.584], [3.538, 7.908, 18.69], [9.006, 7.637, 16.526], [0.073, 0.065, 18.793], [1.798, 1.284, 20.569], [0.263, 4.258, 17.211], [0.119, 5.363, 18.869], [3.688, 5.322, 18.926], [5.301, 4.005, 20.769], [7.043, -0.004, 18.964], [8.802, 4.009, 20.773], [5.208, 6.869, 18.543], [5.56, 0.098, 16.816], [3.551, 1.238, 22.524], [0.05, 6.49, 22.534], [3.553, 10.37, 21.053], [6.987, 4.065, 15.318], [7.051, 6.489, 22.529], [1.802, 4.008, 20.768], [1.544, 7.912, 16.543], [10.243, 2.453, 17.841], [3.512, 0.505, 18.892], [5.414, 1.156, 18.44], [0.054, 3.679, 22.583], [8.688, 10.25, 16.981], [5.301, 7.784, 22.159], [0.05, 10.372, 21.054], [6.925, 3.91, 17.41], [7.05, 3.679, 22.585], [5.041, 2.902, 17.472], [0.05, 8.932, 22.582], [8.799, 1.285, 20.573], [3.632, 6.054, 14.811], [3.534, 4.143, 17.208], [8.77, 4.987, 17.131], [7.765, 2.133, 16.525], [8.665, 1.26, 18.334], [8.76, 6.689, 18.392], [8.8, 7.785, 22.16], [8.802, 6.536, 20.575], [3.552, 6.488, 22.531], [5.3, 2.533, 22.159], [5.299, 1.284, 20.573], [0.051, 1.238, 22.526], [1.681, 1.286, 18.439], [7.049, 8.93, 22.584], [1.224, 1.602, 13.953], [5.299, 6.532, 20.576], [0.043, 9.678, 14.937], [8.801, 2.533, 22.159], [1.8, 7.786, 22.163], [6.35, 1.657, 14.208], [7.018, 7.837, 18.252], [0.051, 5.124, 21.06], [5.302, 9.255, 20.767], [3.552, 5.122, 21.058], [7.052, 1.237, 22.53], [-0.117, 9.158, 16.872], [7.052, 5.12, 21.058], [1.8, 6.536, 20.578], [1.801, 2.533, 22.155], [7.052, 10.371, 21.056], [3.551, 3.679, 22.583], [3.858, 0.824, 14.424], [6.414, 6.613, 14.491], [5.143, 6.551, 15.472], [2.392, 1.528, 15.078], [2.085, 3.209, 18.147], [7.13, 9.176, 14.704], [8.547, 5.856, 14.873], [1.798, 0.674, 16.511], [9.839, 1.549, 12.495], [1.995, 5.525, 17.008], [6.989, 5.387, 18.932], [9.159, 8.062, 13.452]]}, "run_times": ["melt and quench of 2 cells with the learned potential PET-MAD, 64 runs (156 atoms): 1,928 to 7,287 s each on 4 vCPUs (AMD EPYC, Intel Xeon).", "r²SCAN relaxation, 128 runs (156 atoms): 80 to 894 s each on 16 vCPUs (AMD EPYC, Intel Xeon).", "HSE06 single point, 4 runs (156 atoms): 507 to 569 s each on 16 vCPUs (AMD EPYC)."]}